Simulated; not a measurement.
{"formula": "CaCu2Al9", "space_group": "I4_1/amd", "property": "optical response and colour of a metal", "method": {"name": "r²SCAN", "program": "dft", "known_error": "In our tests on 21 metals, its reflectance near 633 nm missed the measured one by 4 percentage points in the median, but by 19 to 28 in copper, TiN and AuAl₂, and in an earlier test by 38 in VN."}, "notes": ["The spectrum is that of independent particles, without local fields or spin–orbit coupling. The free electrons' damping isn't calculated, but taken as 0.1 eV. The transitions between bands are smeared by 0.1 eV, and their lifetimes, which would smooth peaks and dips, are left out.", "A reflectance is a flat surface's at normal incidence, and the colour is that of its mirror reflection in daylight. They and ε are means over polarisations. The film is free-standing and has that mean ε, and the sunlight is AM1.5G. The sphere is far smaller than the wavelength, and a value for a range is a mean over photon energy.", "The lowest plasmon is taken as the first energy at which ε₁ rises through zero with an ε₂ under 2, or under 5 if that zero is sharp. The strongest peak of energy loss can lie far higher. Over 8 eV ε₁ often grazes zero, so the plasmon can be many eV wide, and another zero could have counted. Its energy hasn't been tested against measurement."], "values": {"unscreened_plasma_energy_of_free_electrons_eV": 4.63, "least_unscreened_plasma_energy_over_polarisations_eV": 3.92, "polarisation_of_plasmon_and_onset": "along c", "lowest_plasmon_eV": 15.04, "interband_onset_eV": null, "reflectance_percent": {"450 nm": 75, "550 nm": 77, "633 nm": 79, "650 nm": 80}, "permittivity_at_633_nm": {"ε1": -28, "ε2": 27}, "interband_ε2": {"0.5 eV": 204, "0.75 eV": 126, "1 eV": 79, "1.25 eV": 66, "1.5 eV": 48, "2 eV": 26, "3 eV": 14, "5 eV": 4.4}, "plasmonic_quality_−ε1/ε2_at_633_nm": 1.0, "colour_CIELAB": {"L*": 91, "a*": 0, "b*": 2, "C*": 2}, "sunlight_absorbed_by_an_opaque_piece_percent": 21, "daylight_through_a_10_nm_film_percent": 13, "width_of_hyperbolic_range_eV": 0.0, "absorption_of_a_small_sphere_in_water_um2_per_um3": {"400 to 700 nm": 8.1, "700 to 1350 nm": 1.8}, "mean_interband_ε2_from_800_to_2500_nm": 96}, "structure": {"origin_choice": 2, "cell": {"a": 10.66, "c": 7.057}, "sites": [["Ca", "4a", 0, 0.75, 0.125], ["Cu", "8d", 0, 0, 0.5], ["Al", "4b", 0, 0.25, 0.375], ["Al", "32i", 0.1231, 0.0498, 0.1841]], "relaxed_in": "r²SCAN", "starting_structure": "a calculated one from the Alexandria database"}, "ground_state": {"method": "r²SCAN", "program": "dft", "energy_above_hull_meV_per_atom": 67, "magnetic_order": "none"}, "notes_on_the_results": {"notes": ["The free electrons' plasma energy is 4.63 eV (3.9 across c and 5.8 along c). The plasmon is given for light polarised along c, where the crystal conducts best. With the transitions between bands, the lowest plasmon lies at 15.04 eV, where that polarisation's ε₁ rises through zero and ε₂, with the free electrons' part, is 0.23.", "For light polarised along c, the ε₂ of the transitions between bands is already over 1 at 0.3 eV, the lowest energy that is looked at, so no onset is given. A clear window, in which it stays under 1 just above the plasmon, is looked for only where the plasmon lies under 5 eV.", "At 633 nm, depending on the polarisation, it reflects 76% across c and 84% along c, a contrast of 8 points.", "The absorption of a small sphere of it in water has no strong, clear peak between 0.5 and 5 eV, but rises to 79 μm² per μm³ by 5 eV. The sphere's plasmon needs ε₁ near −3.5 and a small ε₂."]}, "run_times": {"this_property": ["r²SCAN single point with independent-particle optics (24 atoms, 160 k-points, 80-point k-mesh for the optics, 207 bands, k·p interpolation between the k-points): 30 s on 16 vCPUs (AMD EPYC)."]}}